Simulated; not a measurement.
{"formula": "Ti4AuAsN2", "space_group": "P-6m2", "property": "relaxed structure and formation energy", "method": {"name": "r²SCAN", "program": "dft", "known_error": "On compounds other than oxides and halides in our tests, it missed measured formation enthalpies by 0.06 eV per atom and volumes by 1.6% on average. Its competing phases and elements may have used any of our builds. Put on one zero, their energies agreed within 0.13 meV per atom in nine of ten, but about one magnetic run in fifty ended in another state."}, "notes": ["A learned potential took the relaxation's first steps, and DFT finished it. No distortion of lower symmetry was looked for, except any that an order of spins or orbitals brings, so the crystal may be unstable against one.", "The values with spin–orbit coupling rest on a further run, with no atom moved. All the others leave it out.", "The hull is built from a list of measured and predicted phases of these elements, in the same method. Most of those were relaxed by a learned potential and then loosely by DFT, which in a few left the potential's cell as it was.", "In our tests the cohesive energies of 22 transition metals missed by 0.4 eV per atom on average, and a compound carries its elements' errors in proportion.", "The states at the Fermi level are averaged over about 0.1 eV.", "A label such as Ti1 counts that element's sites, in the structure's order.", "Our list of phases has no other structure of this formula, so none was compared."], "structure": {"cell": {"a": 3.107, "c": 12.53}, "sites": [["Ti", "2g", 0, 0, 0.3525], ["Ti", "2h", "1/3", "2/3", 0.1755], ["Au", "1a", 0, 0, 0], ["As", "1d", "1/3", "2/3", 0.5], ["N", "2i", "2/3", "1/3", 0.2614]], "relaxed_in": "r²SCAN", "before_relaxation": {"source": "a calculated one from the Open Quantum Materials Database", "space_group": "P-6m2", "cell": {"a": 3.104, "c": 12.646}, "sites": [["Ti", "2g", 0, 0, 0.3517], ["Ti", "2h", "1/3", "2/3", 0.1758], ["Au", "1a", 0, 0, 0], ["As", "1d", "1/3", "2/3", 0.5], ["N", "2i", "2/3", "1/3", 0.2608]]}}, "values": {"formation_energy_eV_per_atom": -1.309, "energy_above_hull_meV_per_atom": 80, "cohesive_energy_eV_per_atom": 5.63, "band_gap_eV": 0.0, "states_at_fermi_level_per_eV_per_atom": 0.4, "unenhanced_sommerfeld_coefficient_mJ_per_K2_per_mol_of_atoms": 0.94, "density_g_per_cm3": 7.79, "volume_Å3_per_atom": 13.09, "magnetic_order": "none", "formation_energy_with_spin_orbit_eV_per_atom": -1.317, "band_gap_with_spin_orbit_eV": 0.0, "states_at_fermi_level_with_spin_orbit_per_eV_per_atom": 0.41, "dimensions_of_bonding": 3, "is_polar": false, "nearest_neighbours_Å": {"Ti–N": 2.09, "Ti–As": 2.58, "Ti–Au": 2.84}, "neighbours": {"Ti1": "3 N at 2.13 Å, 3 As at 2.58 Å and 9 Ti (3 at 2.85 and 6 at 3.11 Å) [TiN₃As₃ octahedron, angles 74 to 95°]", "Ti2": "3 N at 2.09 Å, 3 Au at 2.84 Å and 9 Ti (3 at 2.85 and 6 at 3.11 Å)", "Au": "6 Ti at 2.84 Å and 6 Au at 3.11 Å [anticuboctahedron]", "As": "6 Ti at 2.58 Å", "N": "6 Ti (3 at 2.09 and 3 at 2.13 Å)"}, "lowest_mixture_of_other_formulas": [{"formula": "TiN", "space_group": "Fm-3m", "share_of_atoms": 0.375, "formation_energy_eV_per_atom": -1.943, "structure_is_from": "the Materials Project"}, {"formula": "Ti3AsN", "space_group": "Cmcm", "share_of_atoms": 0.312, "formation_energy_eV_per_atom": -1.397, "structure_is_from": "Alexandria"}, {"formula": "TiAu2", "space_group": "Cmcm", "share_of_atoms": 0.188, "formation_energy_eV_per_atom": -0.489, "structure_is_from": "our own calculations"}, {"formula": "TiAs", "space_group": "P6_3/mmc", "share_of_atoms": 0.125, "formation_energy_eV_per_atom": -1.06, "structure_is_from": "the Materials Project"}], "energy_above_that_mixture_meV_per_atom": 80}, "notes_on_the_results": {"notes": ["Through its 3 As and 3 N, Ti1 shares a face with 1 Ti, edges with 9 Ti, and corners with 9 Ti (Ti–N/As–Ti 139 to 178°). Through its 3 N, Ti2 shares edges with 3 Ti, and corners with 9 Ti (Ti–N–Ti 96 to 178°). That count leaves out Au.", "The formation energy is relative to ω-Ti (lower in r²SCAN than its usual form), fcc Au, black As (not its usual form) and N₂ molecules.", "No lower state came from starting with parallel spins."]}, "run_times": {"relaxation_and_ground_state": ["The learned potential PET-MAD, first guess at the structure, which DFT may not use (8 atoms): 12 s on 4 vCPUs (AMD EPYC).", "r²SCAN single point, 5 runs (8 atoms): from 10 s (363 k-points, light settings) to 25 s (1,024 k-points) on 4 vCPUs (Intel Xeon), summing to 81 s.", "r²SCAN relaxation (8 atoms, 432 k-points, 5 steps): 24 s on 4 vCPUs (Intel Xeon).", "r²SCAN relaxation (8 atoms, 1,024 k-points, 5 steps): 21 s on 16 vCPUs (Intel Xeon).", "r²SCAN single point with band energies (8 atoms, 676 k-points, bands at 204 k-points): 43 s on 4 vCPUs (Intel Xeon).", "r²SCAN single point with density of states (8 atoms, 300 k-points, 2,400-point k-mesh for the density of states): 25 s on 4 vCPUs (Intel Xeon).", "r²SCAN+SOC single point with density of states (8 atoms, 300 k-points, 2,400-point k-mesh for the density of states): 28 s on 16 vCPUs (Intel Xeon).", "Together these used 25 vCPU-minutes."]}}